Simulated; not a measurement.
{"formula": "Zn2(BO3)Br", "space_group": "R-3c", "property": "orbital make-up of the electronic states", "method": {"name": "r²SCAN, with Löwdin's projections of the states", "program": "our DFT code", "known_error": "In our tests on 61 crystals, our DFT code and VASP agreed within 0.05 eV on a centre and 1 point on a share nine times in ten, but another choice of orbitals often changes a share by 10 to 60% of itself, and typically moves a centre by 0.1 eV, or by 0.3 for an early metal's d and 0.7 for a metal's p."}, "notes": ["Our DFT code projects the states on free atoms' orbitals, made orthogonal by Löwdin's method, and our own script averages over energy, so counts and shares are approximate.", "A shell's centre is the mean energy of the middle 80% of its filled states, over all its element's atoms, and its marks are the means around their 10% and 90% points. Its count includes its share of the bonds, so a formally empty shell has one too.", "What a shell has below the lowest energy that is counted, as in the 2s bands of N, O and F, is left out, so its count can be short.", "In our tests against measurement (in arXiv:1505.05245 and arXiv:2007.11150), r²SCAN put the d states of Zn and Cd 1.6 to 3.2 eV too high.", "Energies are from the valence-band top, and states are counted down to −12 eV, or −17 for Zn 3d. A shell may have gaps between its marks, so its centre is a mean and needn't be a level. Weight in a distant band can pull a mark far out, and the centre too.", "The shares of the highest filled and the lowest empty state are means over any states that are degenerate with them. Those within 0.3 eV can differ, since a flatter band nearby can outweigh that state.", "These states are calculated without spin–orbit coupling, which would split Br 4p.", "The remaining notes are on the crystal's structure and ground state.", "The gap in r²SCAN is typically 20 to 30% too narrow, by our tests."], "caution": "Some of these results are doubtful; see the notes after them.", "structure": {"cell": {"a": 4.979, "c": 36.969}, "sites": [["Zn", "12c", 0, 0, 0.0654], ["B", "6a", 0, 0, 0.25], ["O", "18e", 0.2758, 0, 0.25], ["Br", "6b", 0, 0, 0]], "relaxed_in": "r²SCAN", "starting_structure": "a calculated one, made by putting other elements into a structure from the Materials Project or the Crystallography Open Database and relaxing it with the learned potential PET-OMat"}, "values": {"filled_shells": {"Zn 3d": {"electrons_per_atom": 9.9, "centre_eV": -4.41, "lower_mark_eV": -5.6, "upper_mark_eV": -2.4}, "B 2p": {"electrons_per_atom": 1.0, "centre_eV": -4.6, "lower_mark_eV": -6.5, "upper_mark_eV": -2.3}, "O 2p": {"electrons_per_atom": 5.2, "centre_eV": -3.27, "lower_mark_eV": -6.8, "upper_mark_eV": -0.7}, "Br 4p": {"electrons_per_atom": 5.7, "centre_eV": -0.74, "lower_mark_eV": -3.7, "upper_mark_eV": -0.1}}, "shares_within_0.3_eV_of_the_valence_band_top_percent": {"Br 4p": 78, "O 2p": 16, "Zn 3d": 6, "the rest": 1}, "shares_within_0.3_eV_of_the_conduction_band_bottom_percent": {"O 2p": 4, "Br 4p": 1, "the rest": 95}, "shares_of_the_highest_filled_state_percent": {"Br 4p": 83, "O 2p": 12, "Zn 3d": 5}, "shares_of_the_lowest_empty_state_percent": {"O 2p": 2, "the rest": 98}}, "ground_state": {"method": "r²SCAN", "program": "our DFT code", "energy_above_hull_meV_per_atom": 23, "magnetic_order": "none"}, "notes_on_the_results": {"notes": ["The rest of the states lies in shells that aren't named, such as most elements' outer s, or in no orbital, as between the atoms. At the conduction-band bottom it is so large that the named shells are a poor description. Most metals' empty p shells aren't projected on, so their neighbours' counts and shares take in part of that weight."]}, "run_times": {"this_property": ["Our DFT code, r²SCAN single point with density of states (14 atoms, 6×6×6 k-mesh, 13×13×13 k-mesh for the density of states): 33 s on 16 vCPUs (Intel Xeon)."]}}